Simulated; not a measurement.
{"material": "amorphous Ti₀.₇Sc₀.₃O₁.₈₅ on GaN", "family": "amorphous insulators on GaN and silicon carbide", "design": {"channel": "GaN", "host": "Ti", "guest": "Sc", "share": 0.3, "nitrogen": 0}, "what": "one periodic stack of amorphous Ti₀.₇Sc₀.₃O₁.₈₅ and GaN(0001), with two interfaces", "formula": "Ga120Sc12Ti28H18N120O83", "method": "Quenched from the melt with the learned potential PET-MAD, and partly relaxed in r²SCAN with the channel's inner planes held. The barriers use this stack's line-up, HSE06 edges for the channel, and dielectric-dependent PBE0 edges for the vibrating glass. The channel is two mirrored halves, whose backs are capped with hydrogen and face each other across a gap.", "check_against_measurements": {"summary": "Barriers for holes were compared with 18 photoemission values from three groups, mostly of simple oxides on GaN. A change of insulator within one group's values was 0.63 eV off, against 1.03 eV for predicting no change, but among the metal oxides alone it was hardly better than predicting no change. Barriers for electrons failed the same check (1.6 eV off, no better than no change), and oxynitrides, the interface's own dipole and the other properties are unchecked.", "properties": {"barrier for holes": {"bar": "missed, with an error in a change of 0.63 eV, where 0.5 was allowed and predicting no change gives 1.03", "least_change_taken_as_resolved": "0.65 eV"}}, "failed": {"barrier for electrons": "an error in a change of 1.63 eV, against a bar of 0.50 and 1.60 for predicting no change"}}, "known_limit": "Against 12 measured cases on GaN and SiC, ten of this method's conduction edges were within about 0.8 eV, as often high as low. MgO's was about 3 eV too low, and that of an oxide of Al and Ti 1.5 eV too high. So a change in the barrier for electrons between insulators was no better than predicting none.", "caveats": ["By our own rule, a cell is partly crystallised if its cations' strongest Bragg peak is over half a perfect crystal's. Glassy ones have 0.15 to 0.4 of it, and some lie between.", "The hybrid's gaps of these glasses can miss those of real films by about 2 eV either way. Silica's is 9.9 eV against a measured 8.9 (Afanas'ev and Stesmans, 2000), and MgO's barriers on GaN are 2.3 eV for holes and 0.1 for electrons, against a measured 1.2 and 2.8 (Supardan and colleagues, 2019)."], "against_photoemission": "This very pair wasn't compared. In the check's TiO₂ on GaN, the insulator's conduction edge over the channel's valence edge is 0.53 eV above one group's measured value, and the barrier for holes is 0.34 eV above one group's measured value. This design may miss by another amount.", "quench_ps": 13.8, "partly_crystallised": false, "strongest_bragg_peak_of_the_cations": 0.299, "barriers_ev": {"electrons": 0.774, "holes": 0.951}, "r2scan_gap_at_one_k_point_ev": 2.24, "largest_force_left_ev_angstrom": 0.079, "structure_from_learned_potential": {"lattice_angstrom": [[9.567, 5.524, 0.0], [-9.567, 5.524, 0.0], [0.0, 0.0, 46.225]], "sites_fractional": [["Ga", 0.9961, 0.5009, 0.6056], ["Ga", 0.1616, 0.8312, 0.608], ["Ga", 0.9968, 0.0047, 0.607], ["Ga", 0.1628, 0.3348, 0.6061], ["Ga", 0.3288, 0.6681, 0.607], ["Ga", 0.3309, 0.1694, 0.6052], ["Ga", 0.498, 0.5039, 0.6071], ["Ga", 0.659, 0.8362, 0.6065], ["Ga", 0.4965, 0.0037, 0.6042], ["Ga", 0.6634, 0.3354, 0.6084], ["Ga", 0.8305, 0.6695, 0.6051], ["Ga", 0.8296, 0.1713, 0.6066], ["N", 0.1632, 0.6667, 0.5928], ["N", 0.3259, 0.9993, 0.5931], ["N", 0.1632, 0.1677, 0.5922], ["N", 0.3314, 0.5024, 0.5935], ["N", 0.4953, 0.8342, 0.592], ["N", 0.4992, 0.3372, 0.5932], ["N", 0.6642, 0.6721, 0.5931], ["N", 0.8278, 0.0016, 0.5936], ["N", 0.6637, 0.1713, 0.5925], ["N", 0.8281, 0.5014, 0.5927], ["N", 0.9977, 0.8379, 0.5934], ["N", 0.9971, 0.335, 0.5925], ["Ga", 0.1663, 0.6666, 0.5508], ["Ga", 0.3316, 0.9993, 0.5507], ["Ga", 0.1662, 0.1669, 0.5505], ["Ga", 0.3333, 0.5006, 0.551], ["Ga", 0.4996, 0.833, 0.5503], ["Ga", 0.5006, 0.3341, 0.5509], ["Ga", 0.6663, 0.6675, 0.5507], ["Ga", 0.8327, 0.0002, 0.551], ["Ga", 0.6667, 0.1681, 0.5506], ["Ga", 0.8322, 0.4997, 0.5507], ["Ga", 0.0006, 0.8347, 0.551], ["Ga", 0.9996, 0.3332, 0.5505], ["N", 0.0, 0.5, 0.537], ["N", 0.1667, 0.8333, 0.537], ["N", 0.0, 0.0, 0.537], ["N", 0.1667, 0.3333, 0.537], ["N", 0.3333, 0.6667, 0.537], ["N", 0.3333, 0.1667, 0.537], ["N", 0.5, 0.5, 0.537], ["N", 0.6667, 0.8333, 0.537], ["N", 0.5, 0.0, 0.537], ["N", 0.6667, 0.3333, 0.537], ["N", 0.8333, 0.6667, 0.537], ["N", 0.8333, 0.1667, 0.537], ["Ga", 0.0, 0.5, 0.4946], ["Ga", 0.1667, 0.8333, 0.4946], ["Ga", 0.0, 0.0, 0.4946], ["Ga", 0.1667, 0.3333, 0.4946], ["Ga", 0.3333, 0.6667, 0.4946], ["Ga", 0.3333, 0.1667, 0.4946], ["Ga", 0.5, 0.5, 0.4946], ["Ga", 0.6667, 0.8333, 0.4946], ["Ga", 0.5, 0.0, 0.4946], ["Ga", 0.6667, 0.3333, 0.4946], ["Ga", 0.8333, 0.6667, 0.4946], ["Ga", 0.8333, 0.1667, 0.4946], ["N", 0.1667, 0.6667, 0.4808], ["N", 0.3333, 1.0, 0.4808], ["N", 0.1667, 0.1667, 0.4808], ["N", 0.3333, 0.5, 0.4808], ["N", 0.5, 0.8333, 0.4808], ["N", 0.5, 0.3333, 0.4808], ["N", 0.6667, 0.6667, 0.4808], ["N", 0.8333, 1.0, 0.4808], ["N", 0.6667, 0.1667, 0.4808], ["N", 0.8333, 0.5, 0.4808], ["N", 0.0, 0.8333, 0.4808], ["N", 1.0, 0.3333, 0.4808], ["Ga", 0.1667, 0.6667, 0.4384], ["Ga", 0.3333, 1.0, 0.4384], ["Ga", 0.1667, 0.1667, 0.4384], ["Ga", 0.3333, 0.5, 0.4384], ["Ga", 0.5, 0.8333, 0.4384], ["Ga", 0.5, 0.3333, 0.4384], ["Ga", 0.6667, 0.6667, 0.4384], ["Ga", 0.8333, 1.0, 0.4384], ["Ga", 0.6667, 0.1667, 0.4384], ["Ga", 0.8333, 0.5, 0.4384], ["Ga", 0.0, 0.8333, 0.4384], ["Ga", 1.0, 0.3333, 0.4384], ["N", 0.0, 0.5, 0.4246], ["N", 0.1667, 0.8333, 0.4246], ["N", 0.0, 0.0, 0.4246], ["N", 0.1667, 0.3333, 0.4246], ["N", 0.3333, 0.6667, 0.4246], ["N", 0.3333, 0.1667, 0.4246], ["N", 0.5, 0.5, 0.4246], ["N", 0.6667, 0.8333, 0.4246], ["N", 0.5, 0.0, 0.4246], ["N", 0.6667, 0.3333, 0.4246], ["N", 0.8333, 0.6667, 0.4246], ["N", 0.8333, 0.1667, 0.4246], ["Ga", 0.0, 0.5, 0.3822], ["Ga", 0.1667, 0.8333, 0.3822], ["Ga", 0.0, 0.0, 0.3822], ["Ga", 0.1667, 0.3333, 0.3822], ["Ga", 0.3333, 0.6667, 0.3822], ["Ga", 0.3333, 0.1667, 0.3822], ["Ga", 0.5, 0.5, 0.3822], ["Ga", 0.6667, 0.8333, 0.3822], ["Ga", 0.5, 0.0, 0.3822], ["Ga", 0.6667, 0.3333, 0.3822], ["Ga", 0.8333, 0.6667, 0.3822], ["Ga", 0.8333, 0.1667, 0.3822], ["N", 0.1667, 0.6667, 0.3684], ["N", 0.3333, 1.0, 0.3684], ["N", 0.1667, 0.1667, 0.3684], ["N", 0.3333, 0.5, 0.3684], ["N", 0.5, 0.8333, 0.3684], ["N", 0.5, 0.3333, 0.3684], ["N", 0.6667, 0.6667, 0.3684], ["N", 0.8333, 1.0, 0.3684], ["N", 0.6667, 0.1667, 0.3684], ["N", 0.8333, 0.5, 0.3684], ["N", 0.0, 0.8333, 0.3684], ["N", 1.0, 0.3333, 0.3684], ["H", 0.3333, 1.0, 0.3463], ["H", 0.1667, 0.1667, 0.3463], ["H", 0.3333, 0.5, 0.3463], ["H", 0.5, 0.8333, 0.3463], ["H", 0.6667, 0.6667, 0.3463], ["H", 0.6667, 0.1667, 0.3463], ["H", 0.8333, 0.5, 0.3463], ["H", 0.0, 0.8333, 0.3463], ["H", 1.0, 0.3333, 0.3463], ["Ga", 0.0024, 0.4993, 0.9997], ["Ga", 0.1675, 0.8302, 0.9987], ["Ga", 0.0043, 0.9997, 0.9981], ["Ga", 0.17, 0.3325, 0.0], ["Ga", 0.3345, 0.6632, 0.0012], ["Ga", 0.3348, 0.1647, 0.0006], ["Ga", 0.5023, 0.498, 0.9995], ["Ga", 0.6711, 0.8316, 0.0013], ["Ga", 0.5015, 0.9987, 0.0014], ["Ga", 0.6688, 0.3338, 0.0014], ["Ga", 0.8363, 0.6635, 0.0012], ["Ga", 0.8355, 0.1654, 0.9967], ["N", 0.1692, 0.6662, 0.0139], ["N", 0.3335, 0.9955, 0.0141], ["N", 0.1676, 0.1642, 0.0136], ["N", 0.3385, 0.5001, 0.0144], ["N", 0.5031, 0.832, 0.014], ["N", 0.4997, 0.3313, 0.0145], ["N", 0.6695, 0.6653, 0.0143], ["N", 0.8376, 0.0011, 0.0127], ["N", 0.6702, 0.1652, 0.0133], ["N", 0.8369, 0.4984, 0.0146], ["N", 0.0021, 0.8327, 0.0136], ["N", 0.9989, 0.3306, 0.013], ["Ga", 0.1666, 0.6669, 0.056], ["Ga", 0.3328, 0.9989, 0.0561], ["Ga", 0.1665, 0.1661, 0.0558], ["Ga", 0.3342, 0.4998, 0.0562], ["Ga", 0.5002, 0.8329, 0.0563], ["Ga", 0.4996, 0.3333, 0.0563], ["Ga", 0.6668, 0.6661, 0.0563], ["Ga", 0.8345, 0.0012, 0.0554], ["Ga", 0.6679, 0.1667, 0.0558], ["Ga", 0.8342, 0.5, 0.0565], ["Ga", 0.0006, 0.834, 0.0557], ["Ga", 0.9992, 0.3325, 0.0554], ["N", 0.0, 0.5, 0.07], ["N", 0.1667, 0.8333, 0.07], ["N", 0.0, 0.0, 0.07], ["N", 0.1667, 0.3333, 0.07], ["N", 0.3333, 0.6667, 0.07], ["N", 0.3333, 0.1667, 0.07], ["N", 0.5, 0.5, 0.07], ["N", 0.6667, 0.8333, 0.07], ["N", 0.5, 0.0, 0.07], ["N", 0.6667, 0.3333, 0.07], ["N", 0.8333, 0.6667, 0.07], ["N", 0.8333, 0.1667, 0.07], ["Ga", 0.0, 0.5, 0.1124], ["Ga", 0.1667, 0.8333, 0.1124], ["Ga", 0.0, 0.0, 0.1124], ["Ga", 0.1667, 0.3333, 0.1124], ["Ga", 0.3333, 0.6667, 0.1124], ["Ga", 0.3333, 0.1667, 0.1124], ["Ga", 0.5, 0.5, 0.1124], ["Ga", 0.6667, 0.8333, 0.1124], ["Ga", 0.5, 0.0, 0.1124], ["Ga", 0.6667, 0.3333, 0.1124], ["Ga", 0.8333, 0.6667, 0.1124], ["Ga", 0.8333, 0.1667, 0.1124], ["N", 0.1667, 0.6667, 0.1262], ["N", 0.3333, 1.0, 0.1262], ["N", 0.1667, 0.1667, 0.1262], ["N", 0.3333, 0.5, 0.1262], ["N", 0.5, 0.8333, 0.1262], ["N", 0.5, 0.3333, 0.1262], ["N", 0.6667, 0.6667, 0.1262], ["N", 0.8333, 1.0, 0.1262], ["N", 0.6667, 0.1667, 0.1262], ["N", 0.8333, 0.5, 0.1262], ["N", 0.0, 0.8333, 0.1262], ["N", 1.0, 0.3333, 0.1262], ["Ga", 0.1667, 0.6667, 0.1686], ["Ga", 0.3333, 1.0, 0.1686], ["Ga", 0.1667, 0.1667, 0.1686], ["Ga", 0.3333, 0.5, 0.1686], ["Ga", 0.5, 0.8333, 0.1686], ["Ga", 0.5, 0.3333, 0.1686], ["Ga", 0.6667, 0.6667, 0.1686], ["Ga", 0.8333, 1.0, 0.1686], ["Ga", 0.6667, 0.1667, 0.1686], ["Ga", 0.8333, 0.5, 0.1686], ["Ga", 0.0, 0.8333, 0.1686], ["Ga", 1.0, 0.3333, 0.1686], ["N", 0.0, 0.5, 0.1824], ["N", 0.1667, 0.8333, 0.1824], ["N", 0.0, 0.0, 0.1824], ["N", 0.1667, 0.3333, 0.1824], ["N", 0.3333, 0.6667, 0.1824], ["N", 0.3333, 0.1667, 0.1824], ["N", 0.5, 0.5, 0.1824], ["N", 0.6667, 0.8333, 0.1824], ["N", 0.5, 0.0, 0.1824], ["N", 0.6667, 0.3333, 0.1824], ["N", 0.8333, 0.6667, 0.1824], ["N", 0.8333, 0.1667, 0.1824], ["Ga", 0.0, 0.5, 0.2247], ["Ga", 0.1667, 0.8333, 0.2247], ["Ga", 0.0, 0.0, 0.2247], ["Ga", 0.1667, 0.3333, 0.2247], ["Ga", 0.3333, 0.6667, 0.2247], ["Ga", 0.3333, 0.1667, 0.2247], ["Ga", 0.5, 0.5, 0.2247], ["Ga", 0.6667, 0.8333, 0.2247], ["Ga", 0.5, 0.0, 0.2247], ["Ga", 0.6667, 0.3333, 0.2247], ["Ga", 0.8333, 0.6667, 0.2247], ["Ga", 0.8333, 0.1667, 0.2247], ["N", 0.1667, 0.6667, 0.2386], ["N", 0.3333, 1.0, 0.2386], ["N", 0.1667, 0.1667, 0.2386], ["N", 0.3333, 0.5, 0.2386], ["N", 0.5, 0.8333, 0.2386], ["N", 0.5, 0.3333, 0.2386], ["N", 0.6667, 0.6667, 0.2386], ["N", 0.8333, 1.0, 0.2386], ["N", 0.6667, 0.1667, 0.2386], ["N", 0.8333, 0.5, 0.2386], ["N", 0.0, 0.8333, 0.2386], ["N", 1.0, 0.3333, 0.2386], ["H", 0.3333, 1.0, 0.2607], ["H", 0.1667, 0.1667, 0.2607], ["H", 0.3333, 0.5, 0.2607], ["H", 0.5, 0.8333, 0.2607], ["H", 0.6667, 0.6667, 0.2607], ["H", 0.6667, 0.1667, 0.2607], ["H", 0.8333, 0.5, 0.2607], ["H", 0.0, 0.8333, 0.2607], ["H", 1.0, 0.3333, 0.2607], ["O", 0.5804, 0.1178, 0.8513], ["O", 0.9725, 0.8553, 0.7491], ["Ti", 0.806, 0.9062, 0.8163], ["O", 0.3192, 0.8475, 0.8547], ["O", 0.7611, 0.3722, 0.7441], ["Ti", 0.1785, 0.1149, 0.834], ["Ti", 0.1459, 0.9822, 0.7702], ["O", 0.8603, 0.7494, 0.8041], ["O", 0.9688, 0.759, 0.6998], ["O", 0.8551, 0.5098, 0.9146], ["Ti", 0.8885, 0.1385, 0.9207], ["O", 0.5209, 0.4277, 0.8037], ["O", 0.7477, 0.0195, 0.8383], ["O", 0.0053, 0.985, 0.9579], ["Ti", 0.9752, 0.6674, 0.668], ["Ti", 0.4169, 0.0008, 0.8348], ["Sc", 0.1913, 0.368, 0.8786], ["Ti", 0.8331, 0.344, 0.6683], ["O", 0.0302, 0.5284, 0.9601], ["O", 0.332, 0.1918, 0.6451], ["O", 0.8283, 0.6724, 0.6464], ["O", 0.2443, 0.1373, 0.7962], ["O", 0.4858, 0.8958, 0.8054], ["O", 0.1521, 0.8264, 0.9585], ["O", 0.1603, 0.3202, 0.6455], ["O", 0.3041, 0.5296, 0.9036], ["Sc", 0.8223, 0.579, 0.7279], ["O", 0.6864, 0.5962, 0.7543], ["Ti", 0.7537, 0.4873, 0.8802], ["O", 0.9595, 0.6037, 0.762], ["O", 0.9875, 0.2949, 0.8457], ["O", 0.3452, 0.3294, 0.75], ["Ti", 0.9569, 0.9297, 0.7163], ["O", 0.8622, 0.4981, 0.691], ["Ti", 0.8242, 0.1964, 0.723], ["O", 0.624, 0.735, 0.8029], ["O", 0.2835, 0.2573, 0.892], ["O", 0.5019, 0.1274, 0.7984], ["O", 0.823, 0.1784, 0.6464], ["O", 0.4982, 0.744, 0.8554], ["O", 0.7819, 0.8277, 0.8547], ["Ti", 0.4646, 0.7228, 0.8175], ["O", 0.7634, 0.2452, 0.8048], ["Ti", 0.9232, 0.8197, 0.8761], ["Sc", 0.5054, 0.3479, 0.6727], ["Sc", 0.1794, 0.9922, 0.9356], ["O", 0.3513, 0.6777, 0.9605], ["O", 0.4558, 0.2022, 0.7067], ["O", 0.8366, 0.6517, 0.9609], ["O", 0.348, 0.1244, 0.8469], ["Ti", 0.6709, 0.4958, 0.9391], ["O", 0.6761, 0.1682, 0.6956], ["O", 0.9965, 0.0355, 0.647], ["Ti", 0.4223, 0.2335, 0.8839], ["Ti", 0.6829, 0.6663, 0.6693], ["O", 0.5723, 0.3921, 0.8606], ["O", 0.8589, 0.0552, 0.713], ["O", 0.3437, 0.6941, 0.6466], ["O", 0.7894, 0.3705, 0.8579], ["Ti", 0.0197, 0.6516, 0.9331], ["O", 0.6479, 0.5371, 0.695], ["O", 0.7917, 0.8323, 0.6906], ["O", 0.0432, 0.2956, 0.9106], ["O", 0.4451, 0.901, 0.6999], ["Ti", 0.8584, 0.4003, 0.7754], ["Ti", 0.1247, 0.4491, 0.8214], ["Sc", 0.3197, 0.7005, 0.8824], ["Ti", 0.2906, 0.1998, 0.7243], ["O", 0.3152, 0.3138, 0.691], ["O", 0.1894, 0.3574, 0.9621], ["O", 0.1401, 0.8463, 0.7956], ["O", 0.2774, 0.0319, 0.7438], ["O", 0.5431, 0.5053, 0.9607], ["O", 0.511, 0.8413, 0.9082], ["O", 0.3655, 0.0751, 0.9083], ["Ti", 0.678, 0.5923, 0.7914], ["O", 0.3396, 0.1371, 0.9615], ["O", 0.5767, 0.3376, 0.9119], ["O", 0.9649, 0.4899, 0.645], ["O", 0.7703, 0.1317, 0.8907], ["O", 0.6438, 0.8428, 0.6489], ["O", 0.03, 0.5288, 0.8069], ["Ti", 0.5079, 0.8307, 0.9463], ["O", 0.6652, 0.8278, 0.9601], ["O", 0.1211, 0.7877, 0.6464], ["O", 0.9926, 0.0385, 0.8102], ["O", 0.1118, 0.3162, 0.7918], ["Sc", 0.8313, 0.8132, 0.938], ["O", 0.7817, 0.0108, 0.784], ["Ti", 0.9781, 0.1495, 0.7776], ["O", 0.4889, 0.992, 0.6436], ["Sc", 0.1807, 0.49, 0.9378], ["O", 0.068, 0.965, 0.8598], ["O", 0.7151, 0.636, 0.9101], ["O", 0.3245, 0.5532, 0.8041], ["Sc", 0.6151, 0.3145, 0.8238], ["O", 0.1545, 0.6603, 0.9113], ["O", 0.5107, 0.9909, 0.9602], ["Sc", 0.3232, 0.3589, 0.7921], ["Ti", 0.4722, 0.8501, 0.663], ["O", 0.833, 0.1526, 0.9562], ["O", 0.0738, 0.1071, 0.7513], ["O", 0.6636, 0.3359, 0.962], ["Sc", 0.6771, 0.9082, 0.8766], ["O", 0.8437, 0.953, 0.9066], ["O", 0.8846, 0.651, 0.8617], ["O", 0.616, 0.0768, 0.7483], ["O", 0.002, 0.8201, 0.9136], ["Sc", 0.8287, 0.0172, 0.6681], ["Ti", 0.6252, 0.0689, 0.7882], ["Ti", 0.9817, 0.677, 0.7984], ["O", 0.7754, 0.4868, 0.8011], ["Sc", 0.5105, 0.166, 0.9403], ["O", 0.2287, 0.2942, 0.8379], ["Ti", 0.1844, 0.1934, 0.6637], ["Ti", 0.5139, 0.0741, 0.7158], ["O", 0.9146, 0.2675, 0.7584], ["Ti", 0.801, 0.2081, 0.8525], ["O", 0.1164, 0.0667, 0.6985], ["O", 0.9383, 0.3149, 0.6968], ["O", 0.5314, 0.5244, 0.6467], ["O", 0.2059, 0.5396, 0.8542], ["O", 0.6615, 0.3308, 0.6489]]}, "structure_after_r2scan": {"lattice_angstrom": [[9.567, 5.524, 0.0], [-9.567, 5.524, 0.0], [0.0, 0.0, 46.225]], "sites_fractional": [["Ga", 0.9976, 0.5011, 0.6057], ["Ga", 0.1625, 0.8311, 0.6079], ["Ga", 0.9982, 0.0043, 0.6075], ["Ga", 0.1639, 0.3342, 0.6068], ["Ga", 0.3293, 0.6672, 0.6068], ["Ga", 0.3317, 0.1689, 0.6058], ["Ga", 0.499, 0.503, 0.6077], ["Ga", 0.6605, 0.8362, 0.6065], ["Ga", 0.4974, 0.0033, 0.6047], ["Ga", 0.6649, 0.3352, 0.6088], ["Ga", 0.8316, 0.6692, 0.6055], ["Ga", 0.8311, 0.1716, 0.6071], ["N", 0.1642, 0.6668, 0.5926], ["N", 0.3273, 0.9995, 0.5933], ["N", 0.1645, 0.1676, 0.5925], ["N", 0.3324, 0.5015, 0.5938], ["N", 0.4963, 0.8341, 0.5921], ["N", 0.5002, 0.3367, 0.5936], ["N", 0.6649, 0.6712, 0.5934], ["N", 0.8294, 0.002, 0.5938], ["N", 0.6649, 0.171, 0.5928], ["N", 0.8292, 0.5014, 0.5929], ["N", 0.9981, 0.8373, 0.5935], ["N", 0.9987, 0.335, 0.5927], ["Ga", 0.1666, 0.6668, 0.5507], ["Ga", 0.3319, 0.9996, 0.5509], ["Ga", 0.1662, 0.1667, 0.5507], ["Ga", 0.3333, 0.5001, 0.5512], ["Ga", 0.4996, 0.8331, 0.5504], ["Ga", 0.5008, 0.3341, 0.5512], ["Ga", 0.6663, 0.6673, 0.5509], ["Ga", 0.833, 0.0004, 0.5512], ["Ga", 0.667, 0.168, 0.5508], ["Ga", 0.8322, 0.4996, 0.5508], ["Ga", 0.0003, 0.8344, 0.5511], ["Ga", 0.0001, 0.3334, 0.5508], ["N", 0.0, 0.5, 0.537], ["N", 0.1667, 0.8333, 0.537], ["N", 0.0, 0.0, 0.537], ["N", 0.1667, 0.3333, 0.537], ["N", 0.3333, 0.6667, 0.537], ["N", 0.3333, 0.1667, 0.537], ["N", 0.5, 0.5, 0.537], ["N", 0.6667, 0.8333, 0.537], ["N", 0.5, 0.0, 0.537], ["N", 0.6667, 0.3333, 0.537], ["N", 0.8333, 0.6667, 0.537], ["N", 0.8333, 0.1667, 0.537], ["Ga", 0.0, 0.5, 0.4946], ["Ga", 0.1667, 0.8333, 0.4946], ["Ga", 0.0, 0.0, 0.4946], ["Ga", 0.1667, 0.3333, 0.4946], ["Ga", 0.3333, 0.6667, 0.4946], ["Ga", 0.3333, 0.1667, 0.4946], ["Ga", 0.5, 0.5, 0.4946], ["Ga", 0.6667, 0.8333, 0.4946], ["Ga", 0.5, 0.0, 0.4946], ["Ga", 0.6667, 0.3333, 0.4946], ["Ga", 0.8333, 0.6667, 0.4946], ["Ga", 0.8333, 0.1667, 0.4946], ["N", 0.1667, 0.6667, 0.4808], ["N", 0.3333, 1.0, 0.4808], ["N", 0.1667, 0.1667, 0.4808], ["N", 0.3333, 0.5, 0.4808], ["N", 0.5, 0.8333, 0.4808], ["N", 0.5, 0.3333, 0.4808], ["N", 0.6667, 0.6667, 0.4808], ["N", 0.8333, 1.0, 0.4808], ["N", 0.6667, 0.1667, 0.4808], ["N", 0.8333, 0.5, 0.4808], ["N", 0.0, 0.8333, 0.4808], ["N", 1.0, 0.3333, 0.4808], ["Ga", 0.1667, 0.6667, 0.4384], ["Ga", 0.3333, 1.0, 0.4384], ["Ga", 0.1667, 0.1667, 0.4384], ["Ga", 0.3333, 0.5, 0.4384], ["Ga", 0.5, 0.8333, 0.4384], ["Ga", 0.5, 0.3333, 0.4384], ["Ga", 0.6667, 0.6667, 0.4384], ["Ga", 0.8333, 1.0, 0.4384], ["Ga", 0.6667, 0.1667, 0.4384], ["Ga", 0.8333, 0.5, 0.4384], ["Ga", 0.0, 0.8333, 0.4384], ["Ga", 1.0, 0.3333, 0.4384], ["N", 0.0, 0.5, 0.4246], ["N", 0.1667, 0.8333, 0.4246], ["N", 0.0, 0.0, 0.4246], ["N", 0.1667, 0.3333, 0.4246], ["N", 0.3333, 0.6667, 0.4246], ["N", 0.3333, 0.1667, 0.4246], ["N", 0.5, 0.5, 0.4246], ["N", 0.6667, 0.8333, 0.4246], ["N", 0.5, 0.0, 0.4246], ["N", 0.6667, 0.3333, 0.4246], ["N", 0.8333, 0.6667, 0.4246], ["N", 0.8333, 0.1667, 0.4246], ["Ga", 0.0, 0.5, 0.3822], ["Ga", 0.1667, 0.8333, 0.3822], ["Ga", 0.0, 0.0, 0.3822], ["Ga", 0.1667, 0.3333, 0.3822], ["Ga", 0.3333, 0.6667, 0.3822], ["Ga", 0.3333, 0.1667, 0.3822], ["Ga", 0.5, 0.5, 0.3822], ["Ga", 0.6667, 0.8333, 0.3822], ["Ga", 0.5, 0.0, 0.3822], ["Ga", 0.6667, 0.3333, 0.3822], ["Ga", 0.8333, 0.6667, 0.3822], ["Ga", 0.8333, 0.1667, 0.3822], ["N", 0.1667, 0.6667, 0.3684], ["N", 0.3333, 1.0, 0.3684], ["N", 0.1667, 0.1667, 0.3684], ["N", 0.3333, 0.5, 0.3684], ["N", 0.5, 0.8333, 0.3684], ["N", 0.5, 0.3333, 0.3684], ["N", 0.6667, 0.6667, 0.3684], ["N", 0.8333, 1.0, 0.3684], ["N", 0.6667, 0.1667, 0.3684], ["N", 0.8333, 0.5, 0.3684], ["N", 0.0, 0.8333, 0.3684], ["N", 1.0, 0.3333, 0.3684], ["H", 0.3333, 1.0, 0.3463], ["H", 0.1667, 0.1667, 0.3463], ["H", 0.3333, 0.5, 0.3463], ["H", 0.5, 0.8333, 0.3463], ["H", 0.6667, 0.6667, 0.3463], ["H", 0.6667, 0.1667, 0.3463], ["H", 0.8333, 0.5, 0.3463], ["H", 0.0, 0.8333, 0.3463], ["H", 1.0, 0.3333, 0.3463], ["Ga", 0.0021, 0.4977, 0.0002], ["Ga", 0.1671, 0.8286, 0.9988], ["Ga", 0.0049, 0.9985, 0.9984], ["Ga", 0.1698, 0.3311, 0.0005], ["Ga", 0.3338, 0.6617, 0.0016], ["Ga", 0.3348, 0.1632, 0.0004], ["Ga", 0.503, 0.4973, 0.9993], ["Ga", 0.6707, 0.8306, 0.0015], ["Ga", 0.5014, 0.9973, 0.0015], ["Ga", 0.669, 0.3332, 0.0012], ["Ga", 0.8364, 0.6624, 0.0012], ["Ga", 0.8358, 0.1642, 0.9974], ["N", 0.1689, 0.6649, 0.0141], ["N", 0.3334, 0.9942, 0.014], ["N", 0.1683, 0.1629, 0.0137], ["N", 0.3391, 0.4991, 0.0144], ["N", 0.5029, 0.8309, 0.0141], ["N", 0.5, 0.3304, 0.0143], ["N", 0.6698, 0.6643, 0.0143], ["N", 0.8378, 0.9996, 0.0129], ["N", 0.67, 0.1645, 0.0133], ["N", 0.8366, 0.4974, 0.0146], ["N", 0.0023, 0.8313, 0.0137], ["N", 0.999, 0.3296, 0.0134], ["Ga", 0.1667, 0.6669, 0.0561], ["Ga", 0.3327, 0.9989, 0.0561], ["Ga", 0.1666, 0.1659, 0.0558], ["Ga", 0.3345, 0.4997, 0.0562], ["Ga", 0.5003, 0.833, 0.0564], ["Ga", 0.4996, 0.3331, 0.0562], ["Ga", 0.6668, 0.6659, 0.0563], ["Ga", 0.8348, 0.0009, 0.0555], ["Ga", 0.6679, 0.1667, 0.0558], ["Ga", 0.8341, 0.4998, 0.0565], ["Ga", 0.0006, 0.8336, 0.0558], ["Ga", 0.9993, 0.3326, 0.0556], ["N", 0.0, 0.5, 0.07], ["N", 0.1667, 0.8333, 0.07], ["N", 0.0, 0.0, 0.07], ["N", 0.1667, 0.3333, 0.07], ["N", 0.3333, 0.6667, 0.07], ["N", 0.3333, 0.1667, 0.07], ["N", 0.5, 0.5, 0.07], ["N", 0.6667, 0.8333, 0.07], ["N", 0.5, 0.0, 0.07], ["N", 0.6667, 0.3333, 0.07], ["N", 0.8333, 0.6667, 0.07], ["N", 0.8333, 0.1667, 0.07], ["Ga", 0.0, 0.5, 0.1124], ["Ga", 0.1667, 0.8333, 0.1124], ["Ga", 0.0, 0.0, 0.1124], ["Ga", 0.1667, 0.3333, 0.1124], ["Ga", 0.3333, 0.6667, 0.1124], ["Ga", 0.3333, 0.1667, 0.1124], ["Ga", 0.5, 0.5, 0.1124], ["Ga", 0.6667, 0.8333, 0.1124], ["Ga", 0.5, 0.0, 0.1124], ["Ga", 0.6667, 0.3333, 0.1124], ["Ga", 0.8333, 0.6667, 0.1124], ["Ga", 0.8333, 0.1667, 0.1124], ["N", 0.1667, 0.6667, 0.1262], ["N", 0.3333, 1.0, 0.1262], ["N", 0.1667, 0.1667, 0.1262], ["N", 0.3333, 0.5, 0.1262], ["N", 0.5, 0.8333, 0.1262], ["N", 0.5, 0.3333, 0.1262], ["N", 0.6667, 0.6667, 0.1262], ["N", 0.8333, 1.0, 0.1262], ["N", 0.6667, 0.1667, 0.1262], ["N", 0.8333, 0.5, 0.1262], ["N", 0.0, 0.8333, 0.1262], ["N", 1.0, 0.3333, 0.1262], ["Ga", 0.1667, 0.6667, 0.1686], ["Ga", 0.3333, 1.0, 0.1686], ["Ga", 0.1667, 0.1667, 0.1686], ["Ga", 0.3333, 0.5, 0.1686], ["Ga", 0.5, 0.8333, 0.1686], ["Ga", 0.5, 0.3333, 0.1686], ["Ga", 0.6667, 0.6667, 0.1686], ["Ga", 0.8333, 1.0, 0.1686], ["Ga", 0.6667, 0.1667, 0.1686], ["Ga", 0.8333, 0.5, 0.1686], ["Ga", 0.0, 0.8333, 0.1686], ["Ga", 1.0, 0.3333, 0.1686], ["N", 0.0, 0.5, 0.1824], ["N", 0.1667, 0.8333, 0.1824], ["N", 0.0, 0.0, 0.1824], ["N", 0.1667, 0.3333, 0.1824], ["N", 0.3333, 0.6667, 0.1824], ["N", 0.3333, 0.1667, 0.1824], ["N", 0.5, 0.5, 0.1824], ["N", 0.6667, 0.8333, 0.1824], ["N", 0.5, 0.0, 0.1824], ["N", 0.6667, 0.3333, 0.1824], ["N", 0.8333, 0.6667, 0.1824], ["N", 0.8333, 0.1667, 0.1824], ["Ga", 0.0, 0.5, 0.2247], ["Ga", 0.1667, 0.8333, 0.2247], ["Ga", 0.0, 0.0, 0.2247], ["Ga", 0.1667, 0.3333, 0.2247], ["Ga", 0.3333, 0.6667, 0.2247], ["Ga", 0.3333, 0.1667, 0.2247], ["Ga", 0.5, 0.5, 0.2247], ["Ga", 0.6667, 0.8333, 0.2247], ["Ga", 0.5, 0.0, 0.2247], ["Ga", 0.6667, 0.3333, 0.2247], ["Ga", 0.8333, 0.6667, 0.2247], ["Ga", 0.8333, 0.1667, 0.2247], ["N", 0.1667, 0.6667, 0.2386], ["N", 0.3333, 1.0, 0.2386], ["N", 0.1667, 0.1667, 0.2386], ["N", 0.3333, 0.5, 0.2386], ["N", 0.5, 0.8333, 0.2386], ["N", 0.5, 0.3333, 0.2386], ["N", 0.6667, 0.6667, 0.2386], ["N", 0.8333, 1.0, 0.2386], ["N", 0.6667, 0.1667, 0.2386], ["N", 0.8333, 0.5, 0.2386], ["N", 0.0, 0.8333, 0.2386], ["N", 1.0, 0.3333, 0.2386], ["H", 0.3333, 1.0, 0.2607], ["H", 0.1667, 0.1667, 0.2607], ["H", 0.3333, 0.5, 0.2607], ["H", 0.5, 0.8333, 0.2607], ["H", 0.6667, 0.6667, 0.2607], ["H", 0.6667, 0.1667, 0.2607], ["H", 0.8333, 0.5, 0.2607], ["H", 0.0, 0.8333, 0.2607], ["H", 1.0, 0.3333, 0.2607], ["O", 0.5676, 0.0979, 0.8509], ["O", 0.9427, 0.8247, 0.7485], ["Ti", 0.7856, 0.8773, 0.8182], ["O", 0.3049, 0.8215, 0.8537], ["O", 0.766, 0.3644, 0.7427], ["Ti", 0.1621, 0.0871, 0.8352], ["Ti", 0.1159, 0.9577, 0.7716], ["O", 0.8387, 0.7237, 0.8057], ["O", 0.973, 0.7634, 0.6992], ["O", 0.8478, 0.5042, 0.9148], ["Ti", 0.8789, 0.1324, 0.9211], ["O", 0.5038, 0.4034, 0.8038], ["O", 0.7337, 0.9938, 0.841], ["O", 0.0084, 0.9812, 0.9584], ["Ti", 0.9786, 0.67, 0.668], ["Ti", 0.4034, 0.9778, 0.8346], ["Sc", 0.1906, 0.3505, 0.881], ["Ti", 0.8387, 0.3499, 0.6687], ["O", 0.0254, 0.5224, 0.9606], ["O", 0.3323, 0.1884, 0.6458], ["O", 0.8286, 0.6718, 0.6467], ["O", 0.2231, 0.113, 0.7969], ["O", 0.474, 0.8752, 0.8059], ["O", 0.151, 0.8207, 0.9586], ["O", 0.1622, 0.3183, 0.6462], ["O", 0.3019, 0.5163, 0.9049], ["Sc", 0.8321, 0.5867, 0.7297], ["O", 0.6759, 0.573, 0.7545], ["Ti", 0.7426, 0.461, 0.8797], ["O", 0.9507, 0.5893, 0.7649], ["O", 0.9664, 0.2661, 0.8459], ["O", 0.321, 0.3019, 0.7515], ["Ti", 0.9464, 0.9231, 0.7171], ["O", 0.8668, 0.5024, 0.6915], ["Ti", 0.8304, 0.2045, 0.7228], ["O", 0.6071, 0.7117, 0.8036], ["O", 0.2726, 0.231, 0.8953], ["O", 0.4807, 0.1019, 0.7985], ["O", 0.8279, 0.1802, 0.6468], ["O", 0.4865, 0.7208, 0.8561], ["O", 0.7691, 0.803, 0.8564], ["Ti", 0.4478, 0.6999, 0.8185], ["O", 0.7431, 0.2226, 0.8042], ["Ti", 0.9088, 0.788, 0.8771], ["Sc", 0.505, 0.3422, 0.6738], ["Sc", 0.1786, 0.987, 0.9356], ["O", 0.3474, 0.6722, 0.961], ["O", 0.4499, 0.1861, 0.7075], ["O", 0.8348, 0.6484, 0.961], ["O", 0.334, 0.1014, 0.8478], ["Ti", 0.6697, 0.4955, 0.9385], ["O", 0.6835, 0.1724, 0.6949], ["O", 0.9971, 0.0324, 0.6473], ["Ti", 0.4136, 0.2147, 0.8843], ["Ti", 0.6815, 0.6601, 0.67], ["O", 0.5616, 0.3697, 0.8601], ["O", 0.8559, 0.0576, 0.7118], ["O", 0.342, 0.6891, 0.6463], ["O", 0.7798, 0.3492, 0.8585], ["Ti", 0.0152, 0.6449, 0.9334], ["O", 0.648, 0.5317, 0.6955], ["O", 0.7856, 0.8277, 0.6914], ["O", 0.0358, 0.2878, 0.9108], ["O", 0.4519, 0.8923, 0.6993], ["Ti", 0.8492, 0.3853, 0.7759], ["Ti", 0.1043, 0.4219, 0.8237], ["Sc", 0.3091, 0.6809, 0.8828], ["Ti", 0.2844, 0.1811, 0.7246], ["O", 0.318, 0.3073, 0.6919], ["O", 0.1834, 0.35, 0.9625], ["O", 0.114, 0.8252, 0.7978], ["O", 0.2441, 0.0085, 0.7445], ["O", 0.5429, 0.5045, 0.9604], ["O", 0.5, 0.8256, 0.9086], ["O", 0.3712, 0.0638, 0.9087], ["Ti", 0.6601, 0.5684, 0.7915], ["O", 0.3395, 0.1328, 0.9613], ["O", 0.5739, 0.3339, 0.9114], ["O", 0.9686, 0.4923, 0.645], ["O", 0.7523, 0.1164, 0.8923], ["O", 0.6457, 0.843, 0.6485], ["O", 0.0105, 0.5029, 0.8092], ["Ti", 0.5032, 0.8244, 0.9467], ["O", 0.6618, 0.8235, 0.9605], ["O", 0.1236, 0.7909, 0.6463], ["O", 0.9721, 0.008, 0.811], ["O", 0.0944, 0.2897, 0.7944], ["Sc", 0.8323, 0.8132, 0.9388], ["O", 0.7611, 0.9908, 0.7864], ["Ti", 0.9548, 0.1252, 0.7801], ["O", 0.4899, 0.9905, 0.644], ["Sc", 0.1741, 0.4819, 0.9383], ["O", 0.0516, 0.9379, 0.8604], ["O", 0.7195, 0.6444, 0.9099], ["O", 0.307, 0.5283, 0.8061], ["Sc", 0.5963, 0.29, 0.8229], ["O", 0.1481, 0.6477, 0.9117], ["O", 0.5094, 0.9873, 0.9604], ["Sc", 0.3034, 0.3347, 0.7939], ["Ti", 0.4731, 0.8448, 0.6623], ["O", 0.8301, 0.1482, 0.9571], ["O", 0.0371, 0.0731, 0.753], ["O", 0.663, 0.3366, 0.9618], ["Sc", 0.6665, 0.8846, 0.8788], ["O", 0.837, 0.9499, 0.9083], ["O", 0.8765, 0.6269, 0.8602], ["O", 0.6084, 0.067, 0.7477], ["O", 0.0005, 0.8113, 0.9143], ["Sc", 0.8285, 0.0163, 0.668], ["Ti", 0.6088, 0.0483, 0.7876], ["Ti", 0.9625, 0.6533, 0.8024], ["O", 0.7573, 0.4632, 0.8014], ["Sc", 0.5129, 0.1639, 0.9408], ["O", 0.214, 0.2668, 0.8404], ["Ti", 0.1852, 0.1916, 0.6648], ["Ti", 0.5217, 0.0682, 0.714], ["O", 0.9069, 0.2535, 0.7598], ["Ti", 0.7813, 0.1801, 0.8537], ["O", 0.1112, 0.0669, 0.6999], ["O", 0.9469, 0.3238, 0.6973], ["O", 0.5309, 0.5198, 0.6473], ["O", 0.1907, 0.5124, 0.8563], ["O", 0.6647, 0.3322, 0.6493]]}, "definitions": "The barrier for holes is the channel's valence edge less the insulator's, and that for electrons is the insulator's conduction edge less the channel's. By our own rule, the glass's valence edge passes over one filled level for every 20 anions, which in oxides usually puts it 0.2 to 0.7 eV under the highest, and with nitrogen can put it further. Its conduction edge passes over up to as many empty levels that are spread over fewer than ten atoms.", "run_times": ["r²SCAN and HSE06 on the channel's crystal (4 atoms): 11 s on 16 vCPUs (Intel Xeon).", "melt, quench and vibrations of the glass with PET-MAD, 6 runs (114 atoms): 959 to 2,454 s each on 4 vCPUs (AMD EPYC, Intel Xeon).", "r²SCAN relaxation of the glass in the DFT code, 6 runs (114 atoms): 148 to 847 s each on 16 vCPUs (AMD EPYC).", "levels of the glass in the DFT code, once with HSE06 and twice with dielectric-dependent PBE0, 6 runs (114 atoms): 301 to 576 s each on 16 vCPUs (AMD EPYC, Intel Xeon).", "melt and quench of the insulator on the channel with PET-MAD, 10 runs (291 atoms): 641 to 2,564 s each on 16 vCPUs (AMD EPYC, Intel Xeon).", "r²SCAN relaxation of the stack in the DFT code, 10 runs (381 atoms): 397 to 714 s each on 16 vCPUs (AMD EPYC, Intel Xeon)."]}